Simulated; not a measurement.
{"formula": "Ti6NiZn5", "space_group": "Immm", "property": "magnetic ground state among collinear orders", "method": {"name": "r²SCAN", "program": "dft", "known_error": "On metals of V to Ni other than oxides and halides in our tests, it told rightly whether a magnet has a net moment or is an antiferromagnet in 82 of 96, made strong magnets' net moments 14% too large on average, and gave moments to 13 of 22 that have no magnetic order. Its competing phases and elements may have used any of our builds. Put on one zero, their energies agreed within 0.13 meV per atom in nine of ten, but about one magnetic run in fifty ended in another state."}, "notes": ["The moments are spins alone, and a site's is that within a sphere whose radius is about 0.4 of its atom's shortest bond.", "A label such as Ti1 counts that element's sites, in the structure's order.", "Plain r²SCAN's moments in the antiferromagnetic metals that we tested were about right where the measured ones are large, but 1 to 2 μB too high where those are about 2 μB or less. Plain r²SCAN also gives moments, small or large, to many metals that have no magnetic order."], "caution": "Some of these results are doubtful; see the notes after them.", "structure": {"cell": {"a": 4.449, "b": 6.124, "c": 13.279}, "sites": [["Ti", "4g", 0, 0.2363, 0], ["Ti", "8l", 0, 0.2578, 0.3389], ["Ni", "2b", 0, 0.5, 0.5], ["Zn", "2c", 0.5, 0.5, 0], ["Zn", "4i", 0, 0, 0.1743], ["Zn", "4j", 0.5, 0, 0.3324]], "relaxed_in": "r²SCAN", "starting_structure": "a calculated one from the Alexandria database"}, "values": {"magnetic_order": "antiferromagnetic", "kind_of_order_is_decided_in_this_method": true, "net_moment_μB_per_formula_unit": 0.0, "site_moments_μB": {"Ti1": [0.72, -0.72], "Ti2": [0.56, -0.56, 0.36, -0.36], "Ni": [0.79, -0.79]}, "list_of_orders": [{"order": "the ground state's order (spins opposed in none of the Ni–Ti1 pairs at 2.66 Å, all of the Ti2–Ti2 pairs at 3.18 Å and half at 3.20 Å)", "energy_meV_per_magnetic_atom": -8.2}, {"order": "spins opposed in none of the Ni–Ti1 pairs at 2.66 Å, none of the Ti2–Ti2 pairs at 3.18 Å and all at 3.20 Å", "energy_meV_per_magnetic_atom": -4.6}, {"order": "parallel spins (0.6 μB on only 1/3 of the Ti)", "energy_meV_per_magnetic_atom": 0}]}, "ground_state": {"method": "r²SCAN", "program": "dft", "energy_above_hull_meV_per_atom": 45}, "notes_on_the_results": {"notes": ["By their coarse meshes of k-points, the list's energies can be several meV off.", "Spins are parallel out to 3.09 Å, and opposed in all of the Ti1–Ti1 pairs at 3.23 Å and in none of the Ti2–Ti2 pairs at 3.24 Å. That leaves out the Ti atoms with smaller moments.", "This is the lowest state found from 12 collinear starts. The list's distances and energies, per magnetic atom, are from rougher runs with fewer k-points, on the structure relaxed from parallel spins. With the two compared states relaxed and with the full k-points, this state lies 12.5 meV per magnetic atom below parallel spins. The list leaves out further states, from +4.5 up. The atoms that count as magnetic here are 2/3 of the Ti and all of the Ni.", "In its magnetic order, a distortion strains the crystal by up to 0.3% and shifts atoms by up to 0.03 Å, which is averaged out in the structure that is given."]}}